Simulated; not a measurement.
{"material": "amorphous La₂O₃", "defect": "interstitial H", "method": "These results are calculated by density functional theory, in the hybrid HSE06 unless a key names another functional. The film is modelled by 6 periodic cells, with no surface, which were chosen from 9 for a low energy and a wide gap. First the learned potential PET-MAD-S 1.6 quenched them from the melt at about 400 K/ps, with springs to keep hot anions from pairing. r²SCAN then aged each by keeping whichever of over 100 local disturbances lowered it, and r²SCAN+rVV10 relaxed it to zero stress. Plain r²SCAN then relaxed its atoms once more. Each site is a random hollow of a cell. The film only relaxes about the defect, and isn't melted or annealed with it, so an impurity that was there during growth may be bonded otherwise. The search can move the defect by a bond or more, and to another place at each charge. Our plane-wave PAW DFT code relaxed each charge at fixed volume and spin, first in r²SCAN (500 eV) from distorted starts and from the neighbouring charges' structures, and then in HSE06 (450 eV) from the best of those, at Γ. Spin–orbit coupling and zero-point motion are left out. Charged cells have Kumagai and Oba's correction, and vertical levels that of Gake et al., both in our own code, with the film's dielectric constants from perturbation theory in r²SCAN, at Γ in one to three of its cells.", "known_error": "In our tests, mostly on vacancies, H and main-group guests in oxides and nitrides, a site's thermodynamic level in HSE06 moved by 0.05 eV in VASP at the same structures (root mean square), by 0.2 in a cell four times as large, and by 0.2 with 60% more starts, which moved a mean of six sites by 0.1. Most hardly moved, and a few by 1 eV or more. Those starts moved HSE06's vertical levels by 0.4 eV, and formation energies in both HSE06 and r²SCAN by 0.2, apart from two sites in Si₃N₄. Where we compared them, HSE06's gaps of such cells lay from about 1.5 eV under measured ones (SiO₂ and AlN) to about 1 over (Nb₂O₅), so whether a level near an edge is in a real film's gap isn't settled.", "check_against_measurements": "In HSE06, eleven vertical levels in amorphous oxides were 0.9 eV from measured absorption, photoemission and detrapping energies (root mean square), which misses our bar of 0.6, though an absorption also has the attraction that these leave out. The error in a change was 1.2 eV, against 2.1 for predicting none. HSE06's thermodynamic levels in two silicate glasses failed against redox potentials in melts: under 80% of pairs were in order, and changes were worse than predicting none. A melt compensates each charge and these cells don't, and the errors follow the defect's charge, by about 1 eV for each unit.", "definitions": "A level is the Fermi level at which two relaxed charges are equal in energy, whatever barrier lies between them. A vertical level keeps the atoms of its first charge, and has no attraction between electron and hole. Each method's edges are its own highest filled and lowest empty levels of the same cell with nothing added. They can be tail states, and they and the film's own traps can lie on the miscoordinated atoms that a fast quench leaves. U is the level at which a charge gains an electron less that at which it loses one. It is given only at sites where every carrier is on or beside the defect, so its mean needn't be the difference of the mean levels. A carrier counts as spread if under about half of it lies in a sphere of 15 atoms' volume. So small a cell can't hold a shallow, hydrogen-like state. A state with no unpaired electron is spin-restricted. Each method has its own state of each charge, which is the lowest that it found, except that one with a spread carrier has to be 0.7 eV lower to count, and one with a carrier trapped elsewhere 0.5 eV. Charges that weren't tried can be lower, as the film itself can trap further carriers. A bond is any contact within 0.45 Å of the covalent radii's sum that no third atom bridges at over 80°. Formation energies have the Fermi level at the method's own valence edge, and exchange atoms with H₂ molecules. They leave out what the glass itself gained, where undoing the defect shows a gain. An atom's spin or share is that in its Voronoi cell.", "charges_tried": ["+1", "0", "−1"], "site": "3 of 12", "place_angstrom": [0.96, 5.03, 0.69], "the_host_cells_atoms_by_number_of_bonds_in_r2scan": {"La": {"5": 4, "6": 26, "7": 11, "8": 1}, "O": {"3": 3, "4": 49, "5": 10, "6": 1}}, "structure_before_relaxing_made_from_the_r2scan_host": {"lattice_angstrom": [[12.016, 0.162, -0.108], [0.164, 12.496, -0.089], [-0.107, -0.09, 12.37]], "positions_angstrom": {"La1": [8.09, 1.04, 2.44], "La2": [10.42, 8.41, 5.29], "La3": [-0.1, 2.39, 2.33], "La4": [3.98, 11.62, 10.92], "La5": [6.99, 3.82, 8.95], "La6": [6.84, 1.63, 11.67], "La7": [10.46, 0.33, 5.22], "La8": [6.87, 6.96, 11.58], "La9": [8.24, 8.17, 2.29], "La10": [6.95, 2.65, 5.37], "La11": [9.88, 7.03, 9.17], "La12": [1.73, 8.96, 7.64], "La13": [0.61, 5.46, 6.5], "La14": [4.09, 5.59, 7.23], "La15": [5.44, 10.59, 2.0], "La16": [4.31, 4.54, 11.42], "La17": [10.5, 10.83, 1.85], "La18": [5.06, 8.24, 4.88], "La19": [2.74, 5.06, 3.24], "La20": [1.53, 2.1, 5.25], "La21": [10.28, 0.56, 11.14], "La22": [1.36, 2.12, 11.33], "La23": [0.82, 9.83, 11.17], "La24": [10.09, 4.97, 3.71], "La25": [1.81, 8.53, 3.94], "La26": [10.39, 3.1, 8.25], "La27": [7.29, 0.26, 8.06], "La28": [10.23, 10.38, 8.37], "La29": [7.69, 10.49, 11.68], "La30": [0.91, -0.04, 8.38], "La31": [6.61, 9.13, 8.41], "La32": [4.17, 1.62, 1.96], "La33": [3.94, 2.12, 8.11], "La34": [3.46, 7.8, 0.71], "La35": [1.84, 11.6, 1.88], "La36": [6.62, 4.45, 1.97], "La37": [7.77, 6.21, 6.21], "La38": [7.89, 10.69, 4.97], "La39": [4.38, 11.75, 5.57], "La40": [9.56, 4.2, 12.11], "La41": [11.58, 7.22, 1.03], "La42": [1.01, 6.06, 10.17], "O43": [9.82, 9.05, 0.65], "O44": [1.26, 7.61, 11.94], "O45": [11.86, 8.51, 9.18], "O46": [8.92, 2.59, 10.29], "O47": [5.72, 7.41, 7.06], "O48": [6.34, 10.86, 6.94], "O49": [0.58, 9.56, 2.28], "O50": [10.22, 6.06, 5.81], "O51": [6.15, 2.35, 3.12], "O52": [3.91, 8.79, 2.81], "O53": [0.32, 0.38, 3.64], "O54": [2.62, 3.73, 6.58], "O55": [11.26, 2.4, 12.38], "O56": [11.62, 11.53, 9.78], "O57": [3.37, 6.47, 4.98], "O58": [8.02, 0.51, 4.67], "O59": [4.53, 4.22, 9.1], "O60": [2.13, 6.62, 8.14], "O61": [2.72, 0.95, 9.76], "O62": [5.93, 1.59, 9.54], "O63": [8.09, 8.43, 10.17], "O64": [5.25, 2.86, 0.33], "O65": [6.81, 4.64, 11.18], "O66": [5.87, 10.48, 10.16], "O67": [5.72, 10.38, 4.26], "O68": [11.59, 5.16, 8.44], "O69": [8.32, 2.35, 7.31], "O70": [7.88, 10.73, 2.4], "O71": [11.08, 4.86, 1.6], "O72": [0.34, 4.13, 4.52], "O73": [11.8, 1.82, 9.55], "O74": [8.12, 6.11, 1.14], "O75": [1.67, 6.81, 2.33], "O76": [3.26, 9.58, 5.79], "O77": [7.74, 4.77, 4.2], "O78": [6.17, 4.46, 6.73], "O79": [0.59, 7.74, 5.82], "O80": [8.89, 12.37, 12.69], "O81": [10.71, 6.13, 11.22], "O82": [5.46, 1.21, 6.56], "O83": [3.86, 12.18, 3.16], "O84": [8.54, 5.4, 8.36], "O85": [1.99, 4.29, 11.29], "O86": [2.57, 0.61, 6.73], "O87": [9.27, 11.73, 6.82], "O88": [14.35, 10.63, 9.37], "O89": [2.57, 0.74, 0.43], "O90": [5.75, -0.14, 0.42], "O91": [3.02, 10.16, 12.54], "O92": [4.43, 5.47, 1.65], "O93": [7.6, 8.12, 4.58], "O94": [12.02, 11.83, 0.25], "O95": [8.65, 11.66, 9.81], "O96": [4.6, 6.82, 11.29], "O97": [10.21, 10.54, 4.2], "O98": [9.96, 2.22, 3.42], "O99": [6.44, 8.77, 0.72], "O100": [10.35, 7.37, 3.17], "O101": [0.09, 10.6, 7.09], "O102": [2.34, 2.74, 2.95], "O103": [8.15, 2.97, 0.99], "O104": [11.69, 1.76, 6.62], "O105": [8.92, 8.48, 7.31], "H106": [0.96, 5.03, 0.69]}}, "gap_in_hse06_ev": 4.67, "gap_in_r2scan_ev": 3.67, "levels": [{"charges": "+1/0", "above_valence_edge_in_hse06_ev": 4.26, "below_conduction_edge_in_hse06_ev": 0.41, "above_valence_edge_in_r2scan_ev": 3.48}, {"charges": "0/−1", "above_valence_edge_in_hse06_ev": 2.17, "below_conduction_edge_in_hse06_ev": 2.5, "above_valence_edge_in_r2scan_ev": 1.39}, {"charges": "+1/−1", "above_valence_edge_in_hse06_ev": 3.21, "below_conduction_edge_in_hse06_ev": 1.45, "above_valence_edge_in_r2scan_ev": 2.44}], "vertical_levels": [{"from_charge": "0", "to_charge": "+1", "above_valence_edge_in_hse06_ev": 3.16, "below_conduction_edge_in_hse06_ev": 1.5}, {"from_charge": "−1", "to_charge": "0", "above_valence_edge_in_hse06_ev": 0.11, "below_conduction_edge_in_hse06_ev": 4.56}], "u_by_charge_in_hse06_ev": {"0": -2.09}, "states_in_hse06": [{"charge": "+1", "unpaired_electrons": 0, "carriers": "on or beside the defect", "lowest_of_the_charges_tried_at_fermi_levels": "below 3.21 eV", "formation_energy_in_hse06_ev": -2.99, "formation_energy_in_r2scan_ev": -2.27, "correction_included_in_hse06_ev": 0.07, "bonds_of_the_added_H": "O at 0.96 Å", "other_minima": [{"uncorrected_energy_over_this_in_hse06_ev": 0.1, "unpaired_electrons": 0}], "unpaired_electrons_tried_in_either_method": [0], "starts": {"HSE06": 2, "r²SCAN": 19}, "largest_force_ev_per_angstrom": 0.015, "relaxed_positions_of_atoms_that_moved_over_0.15_angstrom": {"La1": [8.34, 1.24, 2.45], "La3": [0.13, 2.19, 2.3], "La4": [4.12, 11.46, 10.71], "La7": [10.65, -0.02, 5.39], "La20": [1.5, 2.27, 5.44], "La31": [6.73, 9.06, 8.28], "La32": [4.11, 1.7, 2.13], "La38": [7.86, 10.79, 4.86], "La41": [11.6, 7.45, 1.0], "O53": [0.03, 0.1, 3.39], "O54": [2.58, 3.76, 6.75], "O58": [8.34, 0.58, 4.65], "O64": [5.12, 2.76, 0.32], "O66": [5.96, 10.41, 9.99], "O71": [11.5, 4.93, 1.51], "O72": [0.41, 4.25, 4.6], "O87": [9.2, 11.58, 6.81], "O89": [2.08, 1.15, 0.94], "O90": [5.75, -0.33, 0.17], "O97": [10.17, 10.4, 4.18], "O98": [10.09, 2.58, 3.14], "O101": [0.04, 10.77, 7.0], "O102": [2.46, 2.78, 3.3], "H106": [0.07, 4.59, 0.88]}}, {"charge": "0", "unpaired_electrons": 1, "carriers": "on or beside the defect", "formation_energy_in_hse06_ev": 1.26, "formation_energy_in_r2scan_ev": 1.22, "bonds_of_the_added_H": "O at 0.98, La at 2.63 Å", "atoms_with_most_spin": [{"atom": "H106", "spin": 0.3}, {"atom": "La19", "spin": 0.11, "from_the_added_atom_angstrom": 3.2, "bonds": "O at 2.27, O at 2.35, O at 2.35, O at 2.36, O at 2.80 Å"}], "other_minima": [{"uncorrected_energy_over_this_in_hse06_ev": -0.2, "unpaired_electrons": 1, "carriers": "some trapped elsewhere in the film"}], "unpaired_electrons_tried_in_either_method": [1], "starts": {"HSE06": 2, "r²SCAN": 25}, "largest_force_ev_per_angstrom": 0.014, "relaxed_positions_of_atoms_that_moved_over_0.15_angstrom": {"La1": [8.37, 1.26, 2.48], "La3": [0.18, 2.21, 2.34], "La4": [4.11, 11.47, 10.76], "La7": [10.66, 0.02, 5.41], "La20": [1.53, 2.26, 5.49], "La31": [6.72, 9.08, 8.29], "La32": [4.12, 1.68, 2.12], "La41": [11.6, 7.44, 1.0], "O53": [0.14, 0.14, 3.49], "O54": [2.57, 3.77, 6.81], "O58": [8.29, 0.57, 4.67], "O61": [2.78, 0.92, 9.92], "O66": [5.94, 10.41, 10.01], "O71": [11.32, 4.98, 1.53], "O85": [2.09, 4.26, 10.86], "O89": [2.1, 1.08, 0.99], "O90": [5.74, -0.32, 0.19], "O98": [10.12, 2.54, 3.23], "O101": [0.04, 10.81, 7.04], "O102": [2.63, 2.72, 3.49], "H106": [0.21, 4.63, 1.3]}}, {"charge": "−1", "unpaired_electrons": 0, "lowest_of_the_charges_tried_at_fermi_levels": "above 3.21 eV", "formation_energy_in_hse06_ev": 3.43, "formation_energy_in_r2scan_ev": 2.61, "correction_included_in_hse06_ev": 0.07, "bonds_of_the_added_H": "La at 2.57, La at 2.61, La at 2.68 Å", "unpaired_electrons_tried_in_either_method": [0], "starts": {"HSE06": 2, "r²SCAN": 17}, "largest_force_ev_per_angstrom": 0.02, "relaxed_positions_of_atoms_that_moved_over_0.15_angstrom": {"La1": [8.37, 1.24, 2.46], "La3": [0.22, 2.48, 2.3], "La4": [4.07, 11.45, 10.78], "La7": [10.64, 0.12, 5.37], "La20": [1.54, 2.18, 5.44], "La31": [6.72, 9.09, 8.29], "La32": [4.09, 1.72, 2.09], "O53": [0.42, 0.45, 3.73], "O54": [2.55, 3.77, 6.83], "O58": [8.24, 0.58, 4.66], "O61": [2.77, 0.91, 9.94], "O66": [5.88, 10.35, 10.03], "O85": [2.08, 4.24, 10.72], "O89": [2.06, 1.08, 0.99], "O90": [5.74, -0.34, 0.17], "O98": [10.14, 2.45, 3.24], "O101": [0.06, 10.79, 7.05], "O102": [2.81, 2.79, 3.6], "H106": [2.25, 3.74, 1.09]}}]}